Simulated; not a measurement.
{"formula": "Ti3C", "space_group": "Immm", "property": "relaxed structure and formation energy", "method": {"name": "r²SCAN", "program": "dft", "known_error": "On alloys and other crystals with few anions or none in our tests, it missed measured formation enthalpies by 0.05 eV per atom and volumes by 1.5% on average. Its competing phases and elements may have used one too. Put on one zero, their energies agreed within 0.13 meV per atom in nine of ten, but about one magnetic run in fifty ended in another state."}, "notes": ["A learned potential took the relaxation's first steps, and DFT finished it. No distortion of lower symmetry was looked for, except any that an order of spins or orbitals brings, so the crystal may be unstable against one.", "The hull is built from a list of measured and predicted phases of these elements, in the same method. Most of those were relaxed by a learned potential and then loosely by DFT, which in a few left the potential's cell as it was.", "In our tests the cohesive energies of 22 transition metals missed by 0.4 eV per atom on average, and a compound carries its elements' errors in proportion.", "The states at the Fermi level are averaged over about 0.1 eV.", "A label such as Ti1 counts that element's sites, in the structure's order.", "The formation energy is relative to ω-Ti (lower in r²SCAN than its usual form) and graphite.", "Our list of phases has no other structure of this formula, so none was compared."], "values": {"formation_energy_eV_per_atom": -0.485, "energy_above_hull_meV_per_atom": 80, "cohesive_energy_eV_per_atom": 5.9, "band_gap_eV": 0.0, "states_at_fermi_level_per_eV_per_atom": 0.9, "unenhanced_sommerfeld_coefficient_mJ_per_K2_per_mol_of_atoms": 2.12, "density_g_per_cm3": 4.42, "volume_Å3_per_atom": 14.6, "magnetic_order": "none", "dimensions_of_bonding": 3, "is_polar": false, "nearest_neighbours_Å": {"Ti–C": 2.09}, "neighbours": {"Ti1": "2 C at 2.09 Å (180° apart) and 12 Ti (8 at 2.96, 2 at 3.08 and 2 at 3.12 Å)", "Ti2": "2 C at 2.10 Å (94° apart) and 12 Ti at 2.85 to 3.12 Å", "C": "6 Ti (2 at 2.09 and 4 at 2.10 Å) [CTi₆ octahedron, angles 86 to 94°]"}, "lowest_mixture_of_other_formulas": [{"formula": "Ti3C2", "space_group": "Fddd", "share_of_atoms": 0.625, "formation_energy_eV_per_atom": -0.903, "structure_is_from": "Alexandria"}, {"formula": "Ti", "share_of_atoms": 0.375}], "energy_above_that_mixture_meV_per_atom": 80}, "structure": {"cell": {"a": 3.083, "b": 4.171, "c": 9.084}, "sites": [["Ti", "2a", 0, 0, 0], ["Ti", "4i", 0, 0, 0.343], ["C", "2d", 0.5, 0, 0.5]], "relaxed_in": "r²SCAN", "before_relaxation": {"source": "a calculated one from the Open Quantum Materials Database", "space_group": "Immm", "cell": {"a": 3.074, "b": 4.193, "c": 9.038}, "sites": [["Ti", "2a", 0, 0, 0], ["Ti", "4i", 0, 0, 0.3415], ["C", "2d", 0.5, 0, 0.5]]}}, "notes_on_the_results": {"notes": ["No lower state came from starting with parallel or opposed spins."]}, "run_times": {"relaxation_and_ground_state": ["The learned potential PET-MAD, first guess at the structure, which DFT may not use (4 atoms): 11 s on 4 vCPUs (AMD EPYC).", "r²SCAN single point, 11 runs: from 3 s (4 atoms, 540 k-points, light settings) to 25 s (4 atoms, 144 k-points, spin-polarised) on 4 vCPUs, summing to 2.0 min.", "r²SCAN relaxation, 2 runs (4 atoms): 6 s (576 k-points, 5 steps) and 31 s (3,888 k-points, 4 steps) on 4 vCPUs.", "r²SCAN single point with band energies (4 atoms, 960 k-points, bands at 596 k-points): 41 s on 4 vCPUs (AMD EPYC 7R43).", "Together these used 14 vCPU-minutes."]}}